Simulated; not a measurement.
{"formula": "LaYAl", "space_group": "I4mm", "property": "plasma frequency and Fermi velocity", "method": {"name": "r²SCAN", "program": "The DFT code and BoltzTraP2 26.3.1", "known_error": "In our tests on 28 metals, its plasma frequencies missed the measured ones by 13% in the median and were mostly too high, most of all in the magnets Fe and FeSn, at 1.7 and 2.6 times the measured."}, "notes": ["BoltzTraP2 interpolated the bands from 525 irreducible k-points. The sums over the Fermi surface are at 300 K, without spin–orbit coupling. The plasma frequency is Drude's, unscreened. All electrons are taken to have one mean free path λ, which isn't calculated. Correlations that make electrons heavier are left out."], "structure": {"cell": {"a": 3.517, "c": 14.229}, "sites": [["La", "2a", 0, 0, 0], ["Y", "2a", 0, 0, 0.2851], ["Al", "2a", 0, 0, 0.6512]], "relaxed_in": "r²SCAN", "starting_structure": "a calculated one from the Alexandria database"}, "values": {"plasma_frequency_eV": 3.05, "rms_fermi_velocity_1e5_m_per_s": 3.92, "resistivity_times_mean_free_path_1e-16_ohm_m2": 21.9, "lowest_plasma_frequency_eV": 2.4, "highest_plasma_frequency_eV": 3.33, "resistivity_times_mean_free_path_along_best_axis_1e-16_ohm_m2": 19.0, "resistivity_times_mean_free_path_along_worst_axis_1e-16_ohm_m2": 31.6}, "ground_state": {"method": "r²SCAN", "program": "dft", "energy_above_hull_meV_per_atom": 95, "magnetic_order": "none"}, "notes_on_the_results": {"notes": ["The plasma frequency is 3.33 eV in the ab plane and 2.40 along c, with a root mean square of 3.05. On their own k-mesh, these sums have 0.68 states per eV and atom at the Fermi level.", "The resistivity times λ is 19.0 × 10⁻¹⁶ Ω m² in the ab plane and 31.6 along c, with a harmonic mean of 21.9."]}, "run_times": {"this_property": ["r²SCAN single point with band energies, 5 runs (3 atoms, 512 k-points): from 12 s (bands at 87 k-points) to 22 s (bands at 525 k-points) on 4 vCPUs (Intel Xeon), summing to 92 s.", "BoltzTraP2, band interpolation and Boltzmann transport, 3 runs (3 atoms, 4 bands): from 3 s (87 irreducible k-points) to 7 s (525 irreducible k-points) on 4 vCPUs (Intel Xeon), summing to 16 s.", "Together these used 7.2 vCPU-minutes."]}}